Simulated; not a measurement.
{"formula": "C4H12AgNS5", "space_group": "Cc", "property": "infrared spectrum", "method": {"name": "r²SCAN+rVV10, from the harmonic vibrations at Γ and the Born charges, with the response to a field in r²SCAN", "program": "dft", "known_error": "In our tests of r²SCAN on 200 measured infrared and Raman lines of 41 crystals, half of the frequencies were within 1.6% and nine in ten within 7%, soft ones worst, but no intensity was compared with a measurement."}, "notes": ["By symmetry, the optical modes are 67A′ + 68A″, seen in both Raman and infrared spectra.", "Only a few kinds of bond are examined in naming a mode's motion, so it may also stretch others.", "The lines are at their harmonic, transverse frequencies. Stability away from Γ wasn't calculated. Intensities are areas, averaged over directions and for a mole of the formula as it's written. A relative one has the largest as 100. Brackets give the direction of the field that is absorbed. Only the main shares of the kinetic energy are given.", "Harmonic stretches of bonds to H lie several per cent above the real ones.", "The remaining notes are on the crystal's structure and ground state.", "r²SCAN+rVV10 puts Cu's and Ag's filled d levels too high, so such a compound's gap is typically 0.6 to 1.1 eV too narrow, and can close."], "caution": "Some of these results are doubtful; see the notes after them.", "structure": {"cell": {"a": 10.742, "b": 18.007, "c": 7.054, "beta": 124.45}, "sites": [["Ag", "4a", -0.0143, 0.0195, -0.0062], ["C", "4a", 0.0168, 0.3137, 0.0342], ["C", "4a", 0.0463, 0.3159, 0.7156], ["C", "4a", 0.0718, 0.4304, 0.9204], ["C", "4a", 0.2645, 0.3338, 0.1085], ["N", "4a", 0.0997, 0.3487, 0.9444], ["H", "4a", 0.0375, 0.2541, 0.0479], ["H", "4a", 0.06, 0.3373, 0.203], ["H", "4a", 0.0665, 0.2563, 0.738], ["H", "4a", 0.1166, 0.4531, 0.0905], ["H", "4a", 0.1107, 0.3413, 0.6565], ["H", "4a", 0.1319, 0.4542, 0.8517], ["H", "4a", 0.2807, 0.2739, 0.1137], ["H", "4a", 0.3005, 0.355, 0.2769], ["H", "4a", 0.3253, 0.3616, 0.0474], ["H", "4a", 0.3971, 0.174, 0.4148], ["H", "4a", 0.4264, 0.172, 0.0975], ["H", "4a", 0.4505, 0.0603, 0.3049], ["S", "4a", 0.1546, 0.1195, 0.9929], ["S", "4a", 0.178, 0.1482, 0.5345], ["S", "4a", 0.2043, 0.0729, 0.7775], ["S", "4a", 0.3445, 0.4311, 0.6547], ["S", "4a", 0.4501, 0.3314, 0.8072]], "relaxed_in": "r²SCAN+rVV10", "starting_structure": "a calculated one from the Materials Project"}, "values": {"infrared_active_lines": 135, "strongest_line_cm-1": 489, "its_intensity_km_per_mol": 117, "total_intensity_km_per_mol": 1036, "highest_polar_longitudinal_frequency_cm-1": 3151, "lines": [{"frequency_cm-1": 26, "symmetry": "A″ (∥ b)", "relative_intensity": 0, "raman_active": true, "kinetic_energy": "S 79%"}, {"frequency_cm-1": 32, "symmetry": "A′ (⊥ b)", "relative_intensity": 1, "raman_active": true, "kinetic_energy": "S 66%, Ag 22%"}, {"frequency_cm-1": 44, "symmetry": "A″ (∥ b)", "relative_intensity": 0, "raman_active": true, "kinetic_energy": "Ag 64%, S 31%"}, {"frequency_cm-1": 47, "symmetry": "A′ (⊥ b)", "relative_intensity": 0, "raman_active": true, "kinetic_energy": "C 61%, H 31%", "motion": "turns C₄H₁₂N groups"}, {"frequency_cm-1": 48, "symmetry": "A″ (∥ b)", "relative_intensity": 4, "raman_active": true, "kinetic_energy": "C 35%, Ag 25%, S 22%"}, {"frequency_cm-1": 51, "symmetry": "A′ (⊥ b)", "relative_intensity": 1, "raman_active": true, "kinetic_energy": "Ag 30%, C 29%, S 26%"}, {"frequency_cm-1": 58, "symmetry": "A″ (∥ b)", "relative_intensity": 0, "raman_active": true, "kinetic_energy": "Ag 58%, S 26%"}, {"frequency_cm-1": 63, "symmetry": "A′ (⊥ b)", "relative_intensity": 3, "raman_active": true, "kinetic_energy": "Ag 47%, S 30%, C 15%"}, {"frequency_cm-1": 67, "symmetry": "A″ (∥ b)", "relative_intensity": 2, "raman_active": true, "kinetic_energy": "C 49%, S 24%, H 17%"}, {"frequency_cm-1": 69, "symmetry": "A″ (∥ b)", "relative_intensity": 2, "raman_active": true, "kinetic_energy": "S 42%, C 27%, Ag 16%"}, {"frequency_cm-1": 77, "symmetry": "A′ (⊥ b)", "relative_intensity": 2, "raman_active": true, "kinetic_energy": "Ag 40%, S 34%, C 16%"}, {"frequency_cm-1": 84, "symmetry": "A″ (∥ b)", "relative_intensity": 2, "raman_active": true, "kinetic_energy": "C 43%, S 35%"}, {"frequency_cm-1": 87, "symmetry": "A′ (⊥ b)", "relative_intensity": 4, "raman_active": true, "kinetic_energy": "Ag 34%, C 32%, S 17%"}, {"frequency_cm-1": 91, "symmetry": "A″ (∥ b)", "relative_intensity": 4, "raman_active": true, "kinetic_energy": "S 45%, C 26%, Ag 16%"}, {"frequency_cm-1": 92, "symmetry": "A′ (⊥ b)", "relative_intensity": 2, "raman_active": true, "kinetic_energy": "C 40%, S 31%, H 19%"}, {"frequency_cm-1": 94, "symmetry": "A″ (∥ b)", "relative_intensity": 0, "raman_active": true, "kinetic_energy": "C 49%, H 17%, S 17%"}, {"frequency_cm-1": 95, "symmetry": "A′ (⊥ b)", "relative_intensity": 8, "raman_active": true, "kinetic_energy": "S 62%, C 21%"}, {"frequency_cm-1": 102, "symmetry": "A″ (∥ b)", "relative_intensity": 0, "raman_active": true, "kinetic_energy": "S 36%, C 27%, Ag 24%"}, {"frequency_cm-1": 103, "symmetry": "A′ (⊥ b)", "relative_intensity": 19, "raman_active": true, "kinetic_energy": "S 45%, C 35%"}, {"frequency_cm-1": 111, "symmetry": "A′ (⊥ b)", "relative_intensity": 3, "raman_active": true, "kinetic_energy": "C 44%, S 27%, H 18%"}, {"frequency_cm-1": 115, "symmetry": "A″ (∥ b)", "relative_intensity": 0, "raman_active": true, "kinetic_energy": "C 43%, S 30%, H 17%"}, {"frequency_cm-1": 117, "symmetry": "A″ (∥ b)", "relative_intensity": 16, "raman_active": true, "kinetic_energy": "S 48%, C 33%"}, {"frequency_cm-1": 125, "symmetry": "A′ (⊥ b)", "relative_intensity": 8, "raman_active": true, "kinetic_energy": "C 39%, S 38%, H 16%"}, {"frequency_cm-1": 141, "symmetry": "A″ (∥ b)", "relative_intensity": 0, "raman_active": true, "kinetic_energy": "S 72%, C 17%", "motion": "bends S₅ groups"}, {"frequency_cm-1": 147, "symmetry": "A′ (⊥ b)", "relative_intensity": 15, "raman_active": true, "kinetic_energy": "S 66%, C 20%"}, {"frequency_cm-1": 159, "symmetry": "A′ (⊥ b)", "relative_intensity": 3, "raman_active": true, "kinetic_energy": "S 82%", "motion": "turns S₅ groups"}, {"frequency_cm-1": 164, "symmetry": "A″ (∥ b)", "relative_intensity": 0, "raman_active": true, "kinetic_energy": "S 82%", "motion": "stretches Ag–S"}, {"frequency_cm-1": 172, "symmetry": "A″ (∥ b)", "relative_intensity": 14, "raman_active": true, "kinetic_energy": "S 78%, Ag 20%", "motion": "stretches Ag–S"}, {"frequency_cm-1": 181, "symmetry": "A′ (⊥ b)", "relative_intensity": 7, "raman_active": true, "kinetic_energy": "S 94%", "motion": "stretches Ag–S"}, {"frequency_cm-1": 205, "symmetry": "A′ (⊥ b)", "relative_intensity": 20, "raman_active": true, "kinetic_energy": "S 88%", "motion": "bends S₅ groups"}, {"frequency_cm-1": 208, "symmetry": "A″ (∥ b)", "relative_intensity": 0, "raman_active": true, "kinetic_energy": "S 95%", "motion": "stretches Ag–S"}, {"frequency_cm-1": 216, "symmetry": "A′ (⊥ b)", "relative_intensity": 10, "raman_active": true, "kinetic_energy": "S 92%", "motion": "bends S₅ groups"}, {"frequency_cm-1": 220, "symmetry": "A″ (∥ b)", "relative_intensity": 0, "raman_active": true, "kinetic_energy": "S 91%", "motion": "bends S₅ groups"}, {"frequency_cm-1": 236, "symmetry": "A′ (⊥ b)", "relative_intensity": 0, "raman_active": true, "kinetic_energy": "H 94%", "motion": "bends C₄H₁₂N groups"}, {"frequency_cm-1": 249, "symmetry": "A′ (⊥ b)", "relative_intensity": 0, "raman_active": true, "kinetic_energy": "S 95%", "motion": "bends S₅ groups"}, {"frequency_cm-1": 250, "symmetry": "A″ (∥ b)", "relative_intensity": 5, "raman_active": true, "kinetic_energy": "H 53%, S 46%"}, {"frequency_cm-1": 259, "symmetry": "A″ (∥ b)", "relative_intensity": 7, "raman_active": true, "kinetic_energy": "S 52%, H 47%"}, {"frequency_cm-1": 284, "symmetry": "A′ (⊥ b)", "relative_intensity": 3, "raman_active": true, "kinetic_energy": "S 99%", "motion": "bends S₅ groups"}, {"frequency_cm-1": 286, "symmetry": "A″ (∥ b)", "relative_intensity": 0, "raman_active": true, "kinetic_energy": "S 99%", "motion": "bends S₅ groups"}, {"frequency_cm-1": 321, "symmetry": "A′ (⊥ b)", "relative_intensity": 2, "raman_active": true, "kinetic_energy": "H 97%", "motion": "bends C₄H₁₂N groups"}, {"frequency_cm-1": 324, "symmetry": "A″ (∥ b)", "relative_intensity": 0, "raman_active": true, "kinetic_energy": "H 97%", "motion": "bends C₄H₁₂N groups"}, {"frequency_cm-1": 334, "symmetry": "A″ (∥ b)", "relative_intensity": 0, "raman_active": true, "kinetic_energy": "H 97%", "motion": "bends C₄H₁₂N groups"}, {"frequency_cm-1": 336, "symmetry": "A′ (⊥ b)", "relative_intensity": 0, "raman_active": true, "kinetic_energy": "H 95%", "motion": "bends C₄H₁₂N groups"}, {"frequency_cm-1": 338, "symmetry": "A″ (∥ b)", "relative_intensity": 0, "raman_active": true, "kinetic_energy": "H 96%", "motion": "bends C₄H₁₂N groups"}, {"frequency_cm-1": 344, "symmetry": "A′ (⊥ b)", "relative_intensity": 0, "raman_active": true, "kinetic_energy": "H 96%", "motion": "bends C₄H₁₂N groups"}, {"frequency_cm-1": 366, "symmetry": "A″ (∥ b)", "relative_intensity": 0, "raman_active": true, "kinetic_energy": "C 61%, H 39%", "motion": "bends C₄H₁₂N groups"}, {"frequency_cm-1": 366, "symmetry": "A′ (⊥ b)", "relative_intensity": 1, "raman_active": true, "kinetic_energy": "C 60%, H 40%", "motion": "bends C₄H₁₂N groups"}, {"frequency_cm-1": 372, "symmetry": "A″ (∥ b)", "relative_intensity": 0, "raman_active": true, "kinetic_energy": "C 60%, H 39%", "motion": "bends C₄H₁₂N groups"}, {"frequency_cm-1": 374, "symmetry": "A′ (⊥ b)", "relative_intensity": 0, "raman_active": true, "kinetic_energy": "C 60%, H 39%", "motion": "bends C₄H₁₂N groups"}, {"frequency_cm-1": 388, "symmetry": "A′ (⊥ b)", "relative_intensity": 3, "raman_active": true, "kinetic_energy": "S 99%", "motion": "stretches S–S antisymmetrically"}, {"frequency_cm-1": 389, "symmetry": "A″ (∥ b)", "relative_intensity": 3, "raman_active": true, "kinetic_energy": "S 100%", "motion": "stretches S–S antisymmetrically"}, {"frequency_cm-1": 431, "symmetry": "A″ (∥ b)", "relative_intensity": 9, "raman_active": true, "kinetic_energy": "S 98%", "motion": "stretches S–S symmetrically"}, {"frequency_cm-1": 431, "symmetry": "A′ (⊥ b)", "relative_intensity": 8, "raman_active": true, "kinetic_energy": "S 99%", "motion": "stretches S–S symmetrically"}, {"frequency_cm-1": 450, "symmetry": "A″ (∥ b)", "relative_intensity": 0, "raman_active": true, "kinetic_energy": "C 45%, H 37%", "motion": "bends C₄H₁₂N groups"}, {"frequency_cm-1": 454, "symmetry": "A′ (⊥ b)", "relative_intensity": 9, "raman_active": true, "kinetic_energy": "C 47%, H 38%", "motion": "bends C₄H₁₂N groups"}, {"frequency_cm-1": 459, "symmetry": "A′ (⊥ b)", "relative_intensity": 0, "raman_active": true, "kinetic_energy": "C 48%, H 38%", "motion": "bends C₄H₁₂N groups"}, {"frequency_cm-1": 460, "symmetry": "A″ (∥ b)", "relative_intensity": 2, "raman_active": true, "kinetic_energy": "C 47%, H 38%", "motion": "bends C₄H₁₂N groups"}, {"frequency_cm-1": 461, "symmetry": "A′ (⊥ b)", "relative_intensity": 3, "raman_active": true, "kinetic_energy": "C 47%, H 39%", "motion": "bends C₄H₁₂N groups"}, {"frequency_cm-1": 463, "symmetry": "A″ (∥ b)", "relative_intensity": 0, "raman_active": true, "kinetic_energy": "C 47%, H 38%", "motion": "bends C₄H₁₂N groups"}, {"frequency_cm-1": 467, "symmetry": "A″ (∥ b)", "relative_intensity": 8, "raman_active": true, "kinetic_energy": "S 95%", "motion": "stretches S–S"}, {"frequency_cm-1": 468, "symmetry": "A′ (⊥ b)", "relative_intensity": 58, "raman_active": true, "kinetic_energy": "S 100%", "motion": "stretches S–S"}, {"frequency_cm-1": 489, "symmetry": "A″ (∥ b)", "relative_intensity": 0, "raman_active": true, "kinetic_energy": "S 99%", "motion": "stretches S–S"}, {"frequency_cm-1": 489, "symmetry": "A′ (⊥ b)", "relative_intensity": 100, "raman_active": true, "kinetic_energy": "S 99%", "motion": "stretches S–S"}, {"frequency_cm-1": 762, "symmetry": "A″ (∥ b)", "relative_intensity": 0, "raman_active": true, "kinetic_energy": "C 81%, H 19%", "motion": "stretches C–N symmetrically"}, {"frequency_cm-1": 762, "symmetry": "A′ (⊥ b)", "relative_intensity": 0, "raman_active": true, "kinetic_energy": "C 81%, H 19%", "motion": "stretches C–N symmetrically"}, {"frequency_cm-1": 952, "symmetry": "A′ (⊥ b)", "relative_intensity": 47, "raman_active": true, "kinetic_energy": "C 41%, H 31%, N 28%", "motion": "stretches C–N antisymmetrically"}, {"frequency_cm-1": 952, "symmetry": "A″ (∥ b)", "relative_intensity": 0, "raman_active": true, "kinetic_energy": "C 41%, H 31%, N 28%", "motion": "stretches C–N antisymmetrically"}, {"frequency_cm-1": 954, "symmetry": "A′ (⊥ b)", "relative_intensity": 43, "raman_active": true, "kinetic_energy": "C 41%, H 31%, N 28%", "motion": "stretches C–N antisymmetrically"}, {"frequency_cm-1": 955, "symmetry": "A″ (∥ b)", "relative_intensity": 2, "raman_active": true, "kinetic_energy": "C 41%, H 31%, N 28%", "motion": "stretches C–N antisymmetrically"}, {"frequency_cm-1": 960, "symmetry": "A″ (∥ b)", "relative_intensity": 23, "raman_active": true, "kinetic_energy": "C 40%, H 31%, N 29%", "motion": "stretches C–N antisymmetrically"}, {"frequency_cm-1": 960, "symmetry": "A′ (⊥ b)", "relative_intensity": 2, "raman_active": true, "kinetic_energy": "C 41%, H 31%, N 28%", "motion": "stretches C–N antisymmetrically"}, {"frequency_cm-1": 1074, "symmetry": "A′ (⊥ b)", "relative_intensity": 1, "raman_active": true, "kinetic_energy": "H 83%, C 17%", "motion": "bends C₄H₁₂N groups"}, {"frequency_cm-1": 1076, "symmetry": "A″ (∥ b)", "relative_intensity": 0, "raman_active": true, "kinetic_energy": "H 83%, C 17%", "motion": "bends C₄H₁₂N groups"}, {"frequency_cm-1": 1078, "symmetry": "A″ (∥ b)", "relative_intensity": 0, "raman_active": true, "kinetic_energy": "H 82%, C 18%", "motion": "bends C₄H₁₂N groups"}, {"frequency_cm-1": 1078, "symmetry": "A′ (⊥ b)", "relative_intensity": 4, "raman_active": true, "kinetic_energy": "H 83%, C 17%", "motion": "bends C₄H₁₂N groups"}, {"frequency_cm-1": 1082, "symmetry": "A″ (∥ b)", "relative_intensity": 0, "raman_active": true, "kinetic_energy": "H 83%, C 17%", "motion": "bends C₄H₁₂N groups"}, {"frequency_cm-1": 1084, "symmetry": "A′ (⊥ b)", "relative_intensity": 0, "raman_active": true, "kinetic_energy": "H 82%, C 18%", "motion": "bends C₄H₁₂N groups"}, {"frequency_cm-1": 1188, "symmetry": "A″ (∥ b)", "relative_intensity": 0, "raman_active": true, "kinetic_energy": "H 74%, C 26%", "motion": "bends C₄H₁₂N groups"}, {"frequency_cm-1": 1190, "symmetry": "A′ (⊥ b)", "relative_intensity": 2, "raman_active": true, "kinetic_energy": "H 75%, C 25%", "motion": "bends C₄H₁₂N groups"}, {"frequency_cm-1": 1192, "symmetry": "A″ (∥ b)", "relative_intensity": 0, "raman_active": true, "kinetic_energy": "H 74%, C 26%", "motion": "bends C₄H₁₂N groups"}, {"frequency_cm-1": 1197, "symmetry": "A′ (⊥ b)", "relative_intensity": 0, "raman_active": true, "kinetic_energy": "H 75%, C 25%", "motion": "bends C₄H₁₂N groups"}, {"frequency_cm-1": 1299, "symmetry": "A′ (⊥ b)", "relative_intensity": 0, "raman_active": true, "kinetic_energy": "H 45%, N 32%, C 23%", "motion": "bends C₄H₁₂N groups"}, {"frequency_cm-1": 1302, "symmetry": "A″ (∥ b)", "relative_intensity": 0, "raman_active": true, "kinetic_energy": "H 45%, N 32%, C 23%", "motion": "bends C₄H₁₂N groups"}, {"frequency_cm-1": 1304, "symmetry": "A′ (⊥ b)", "relative_intensity": 1, "raman_active": true, "kinetic_energy": "H 46%, N 32%, C 22%", "motion": "bends C₄H₁₂N groups"}, {"frequency_cm-1": 1306, "symmetry": "A″ (∥ b)", "relative_intensity": 5, "raman_active": true, "kinetic_energy": "H 46%, N 31%, C 22%", "motion": "bends C₄H₁₂N groups"}, {"frequency_cm-1": 1308, "symmetry": "A′ (⊥ b)", "relative_intensity": 2, "raman_active": true, "kinetic_energy": "H 46%, N 31%, C 22%", "motion": "bends C₄H₁₂N groups"}, {"frequency_cm-1": 1311, "symmetry": "A″ (∥ b)", "relative_intensity": 5, "raman_active": true, "kinetic_energy": "H 46%, N 31%, C 22%", "motion": "bends C₄H₁₂N groups"}, {"frequency_cm-1": 1418, "symmetry": "A″ (∥ b)", "relative_intensity": 3, "raman_active": true, "kinetic_energy": "H 87%", "motion": "bends C₄H₁₂N groups"}, {"frequency_cm-1": 1419, "symmetry": "A′ (⊥ b)", "relative_intensity": 16, "raman_active": true, "kinetic_energy": "H 87%", "motion": "bends C₄H₁₂N groups"}, {"frequency_cm-1": 1423, "symmetry": "A′ (⊥ b)", "relative_intensity": 6, "raman_active": true, "kinetic_energy": "H 87%", "motion": "bends C₄H₁₂N groups"}, {"frequency_cm-1": 1425, "symmetry": "A″ (∥ b)", "relative_intensity": 3, "raman_active": true, "kinetic_energy": "H 87%", "motion": "bends C₄H₁₂N groups"}, {"frequency_cm-1": 1426, "symmetry": "A″ (∥ b)", "relative_intensity": 1, "raman_active": true, "kinetic_energy": "H 87%", "motion": "bends C₄H₁₂N groups"}, {"frequency_cm-1": 1426, "symmetry": "A′ (⊥ b)", "relative_intensity": 0, "raman_active": true, "kinetic_energy": "H 87%", "motion": "bends C₄H₁₂N groups"}, {"frequency_cm-1": 1453, "symmetry": "A″ (∥ b)", "relative_intensity": 1, "raman_active": true, "kinetic_energy": "H 97%", "motion": "bends C₄H₁₂N groups"}, {"frequency_cm-1": 1455, "symmetry": "A′ (⊥ b)", "relative_intensity": 2, "raman_active": true, "kinetic_energy": "H 97%", "motion": "bends C₄H₁₂N groups"}, {"frequency_cm-1": 1457, "symmetry": "A″ (∥ b)", "relative_intensity": 0, "raman_active": true, "kinetic_energy": "H 96%", "motion": "bends C₄H₁₂N groups"}, {"frequency_cm-1": 1458, "symmetry": "A′ (⊥ b)", "relative_intensity": 0, "raman_active": true, "kinetic_energy": "H 97%", "motion": "bends C₄H₁₂N groups"}, {"frequency_cm-1": 1464, "symmetry": "A″ (∥ b)", "relative_intensity": 0, "raman_active": true, "kinetic_energy": "H 97%", "motion": "bends C₄H₁₂N groups"}, {"frequency_cm-1": 1467, "symmetry": "A′ (⊥ b)", "relative_intensity": 5, "raman_active": true, "kinetic_energy": "H 97%", "motion": "bends C₄H₁₂N groups"}, {"frequency_cm-1": 1469, "symmetry": "A′ (⊥ b)", "relative_intensity": 18, "raman_active": true, "kinetic_energy": "H 96%", "motion": "bends C₄H₁₂N groups"}, {"frequency_cm-1": 1473, "symmetry": "A″ (∥ b)", "relative_intensity": 2, "raman_active": true, "kinetic_energy": "H 97%", "motion": "bends C₄H₁₂N groups"}, {"frequency_cm-1": 1477, "symmetry": "A′ (⊥ b)", "relative_intensity": 7, "raman_active": true, "kinetic_energy": "H 85%", "motion": "bends C₄H₁₂N groups"}, {"frequency_cm-1": 1478, "symmetry": "A″ (∥ b)", "relative_intensity": 0, "raman_active": true, "kinetic_energy": "H 86%", "motion": "bends C₄H₁₂N groups"}, {"frequency_cm-1": 1478, "symmetry": "A′ (⊥ b)", "relative_intensity": 1, "raman_active": true, "kinetic_energy": "H 97%", "motion": "bends C₄H₁₂N groups"}, {"frequency_cm-1": 1479, "symmetry": "A″ (∥ b)", "relative_intensity": 5, "raman_active": true, "kinetic_energy": "H 95%", "motion": "bends C₄H₁₂N groups"}, {"frequency_cm-1": 1502, "symmetry": "A′ (⊥ b)", "relative_intensity": 27, "raman_active": true, "kinetic_energy": "H 94%", "motion": "bends C₄H₁₂N groups"}, {"frequency_cm-1": 1504, "symmetry": "A″ (∥ b)", "relative_intensity": 25, "raman_active": true, "kinetic_energy": "H 94%", "motion": "bends C₄H₁₂N groups"}, {"frequency_cm-1": 1505, "symmetry": "A′ (⊥ b)", "relative_intensity": 30, "raman_active": true, "kinetic_energy": "H 94%", "motion": "bends C₄H₁₂N groups"}, {"frequency_cm-1": 1509, "symmetry": "A″ (∥ b)", "relative_intensity": 7, "raman_active": true, "kinetic_energy": "H 94%", "motion": "bends C₄H₁₂N groups"}, {"frequency_cm-1": 1514, "symmetry": "A′ (⊥ b)", "relative_intensity": 0, "raman_active": true, "kinetic_energy": "H 94%", "motion": "bends C₄H₁₂N groups"}, {"frequency_cm-1": 1518, "symmetry": "A″ (∥ b)", "relative_intensity": 0, "raman_active": true, "kinetic_energy": "H 94%", "motion": "bends C₄H₁₂N groups"}, {"frequency_cm-1": 3027, "symmetry": "A″ (∥ b)", "relative_intensity": 6, "raman_active": true, "kinetic_energy": "H 98%", "motion": "stretches C–H symmetrically"}, {"frequency_cm-1": 3028, "symmetry": "A′ (⊥ b)", "relative_intensity": 4, "raman_active": true, "kinetic_energy": "H 98%", "motion": "stretches C–H symmetrically"}, {"frequency_cm-1": 3029, "symmetry": "A″ (∥ b)", "relative_intensity": 4, "raman_active": true, "kinetic_energy": "H 98%", "motion": "stretches C–H symmetrically"}, {"frequency_cm-1": 3030, "symmetry": "A′ (⊥ b)", "relative_intensity": 6, "raman_active": true, "kinetic_energy": "H 98%", "motion": "stretches C–H symmetrically"}, {"frequency_cm-1": 3033, "symmetry": "A′ (⊥ b)", "relative_intensity": 23, "raman_active": true, "kinetic_energy": "H 98%", "motion": "stretches C–H symmetrically"}, {"frequency_cm-1": 3033, "symmetry": "A″ (∥ b)", "relative_intensity": 0, "raman_active": true, "kinetic_energy": "H 98%", "motion": "stretches C–H symmetrically"}, {"frequency_cm-1": 3039, "symmetry": "A″ (∥ b)", "relative_intensity": 0, "raman_active": true, "kinetic_energy": "H 98%", "motion": "stretches C–H symmetrically"}, {"frequency_cm-1": 3040, "symmetry": "A′ (⊥ b)", "relative_intensity": 3, "raman_active": true, "kinetic_energy": "H 97%", "motion": "stretches C–H symmetrically"}, {"frequency_cm-1": 3129, "symmetry": "A′ (⊥ b)", "relative_intensity": 2, "raman_active": true, "kinetic_energy": "H 90%", "motion": "stretches C–H antisymmetrically"}, {"frequency_cm-1": 3129, "symmetry": "A″ (∥ b)", "relative_intensity": 4, "raman_active": true, "kinetic_energy": "H 90%", "motion": "stretches C–H antisymmetrically"}, {"frequency_cm-1": 3130, "symmetry": "A″ (∥ b)", "relative_intensity": 5, "raman_active": true, "kinetic_energy": "H 90%", "motion": "stretches C–H antisymmetrically"}, {"frequency_cm-1": 3131, "symmetry": "A′ (⊥ b)", "relative_intensity": 0, "raman_active": true, "kinetic_energy": "H 90%", "motion": "stretches C–H antisymmetrically"}, {"frequency_cm-1": 3133, "symmetry": "A′ (⊥ b)", "relative_intensity": 18, "raman_active": true, "kinetic_energy": "H 90%", "motion": "stretches C–H antisymmetrically"}, {"frequency_cm-1": 3133, "symmetry": "A″ (∥ b)", "relative_intensity": 0, "raman_active": true, "kinetic_energy": "H 90%", "motion": "stretches C–H antisymmetrically"}, {"frequency_cm-1": 3138, "symmetry": "A′ (⊥ b)", "relative_intensity": 6, "raman_active": true, "kinetic_energy": "H 90%", "motion": "stretches C–H antisymmetrically"}, {"frequency_cm-1": 3139, "symmetry": "A″ (∥ b)", "relative_intensity": 2, "raman_active": true, "kinetic_energy": "H 90%", "motion": "stretches C–H antisymmetrically"}, {"frequency_cm-1": 3139, "symmetry": "A′ (⊥ b)", "relative_intensity": 17, "raman_active": true, "kinetic_energy": "H 90%", "motion": "stretches C–H antisymmetrically"}, {"frequency_cm-1": 3140, "symmetry": "A″ (∥ b)", "relative_intensity": 23, "raman_active": true, "kinetic_energy": "H 90%", "motion": "stretches C–H antisymmetrically"}, {"frequency_cm-1": 3141, "symmetry": "A′ (⊥ b)", "relative_intensity": 38, "raman_active": true, "kinetic_energy": "H 90%", "motion": "stretches C–H antisymmetrically"}, {"frequency_cm-1": 3142, "symmetry": "A″ (∥ b)", "relative_intensity": 0, "raman_active": true, "kinetic_energy": "H 90%", "motion": "stretches C–H antisymmetrically"}, {"frequency_cm-1": 3147, "symmetry": "A′ (⊥ b)", "relative_intensity": 4, "raman_active": true, "kinetic_energy": "H 90%", "motion": "stretches C–H antisymmetrically"}, {"frequency_cm-1": 3147, "symmetry": "A″ (∥ b)", "relative_intensity": 30, "raman_active": true, "kinetic_energy": "H 90%", "motion": "stretches C–H antisymmetrically"}, {"frequency_cm-1": 3151, "symmetry": "A″ (∥ b)", "relative_intensity": 2, "raman_active": true, "kinetic_energy": "H 90%", "motion": "stretches C–H antisymmetrically"}, {"frequency_cm-1": 3151, "symmetry": "A′ (⊥ b)", "relative_intensity": 11, "raman_active": true, "kinetic_energy": "H 90%", "motion": "stretches C–H antisymmetrically"}]}, "ground_state": {"method": "r²SCAN+rVV10", "program": "dft", "energy_above_hull_meV_per_atom": 89, "magnetic_order": "none"}, "notes_on_the_results": {"notes": ["The Born charges, as means over directions and each element's atoms, are 0.68 for Ag, 0.21 for C, −0.53 for N, 0.09 for H and −0.40 for S. A line's dipole needn't follow from the mean Born charges, since their principal values run from 0.34 to 0.95 for Ag, from 0.00 to 0.57 for C and from −1.78 to 1.29 for S.", "The lowest vibration at Γ, at 26 cm⁻¹, is too near zero to tell whether the crystal would distort."]}, "run_times": {"this_property": ["r²SCAN+rVV10 finite-difference Γ-point phonons with their ground state (46 atoms, 36 k-points): 43 min on 16 vCPUs (Intel Xeon).", "r²SCAN DFPT permittivity and Born charges with their ground state (46 atoms, 36 k-points, further k-points of its own for the field's response): 1.9 min on 16 vCPUs (Intel Xeon).", "Together these used 12 vCPU-hours."]}}